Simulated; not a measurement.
{"formula": "La2InGa2", "space_group": "C2/m", "property": "magnetic ground state among collinear orders", "method": {"name": "r²SCAN", "program": "dft", "known_error": "On metals with no moment on V to Ni or in an f shell in our tests, it told rightly whether a magnet has a net moment or is an antiferromagnet in 4 of 7, gave moments to 7 of 18 that have no magnetic order, and made weak magnets' moments several times too large. Its competing phases and elements may have used any of our builds. Put on one zero, their energies agreed within 0.13 meV per atom in nine of ten, but about one magnetic run in fifty ended in another state."}, "notes": ["The moments are spins alone, and a site's is that within a sphere whose radius is about 0.4 of its atom's shortest bond.", "A label such as La1 counts that element's sites, in the structure's order.", "r²SCAN can give a metal moments that are too large, or that the real one lacks, and can choose the wrong order."], "caution": "Some of these results are doubtful; see the notes after them.", "values": {"magnetic_order": "antiferromagnetic", "kind_of_order_is_decided_in_this_method": false, "net_moment_μB_per_formula_unit": 0.0, "site_moments_μB": {"La1": [0.08, -0.08], "La2": [0.18, -0.18]}, "list_of_orders": [{"order": "the ground state's order (spins opposed in none of the La2–La2 pairs at 3.76 Å and all at 8.53 Å)", "energy_meV_per_magnetic_atom": -5.7}, {"order": "parallel spins", "energy_meV_per_magnetic_atom": 0}, {"order": "spins opposed in half of the La2–La2 pairs at 3.76 Å and all at 8.53 Å", "energy_meV_per_magnetic_atom": 6.9}, {"order": "spins opposed in all of the La2–La2 pairs at 3.76 Å and none at 8.53 Å", "energy_meV_per_magnetic_atom": 19.1}]}, "structure": {"cell": {"a": 11.641, "b": 4.639, "c": 11.151, "beta": 118.26}, "sites": [["La", "4i", 0.0049, 0, 0.1809], ["La", "4i", 0.183, 0, 0.596], ["In", "4i", 0.2822, 0, 0.1479], ["Ga", "4i", 0.369, 0, 0.9399], ["Ga", "4i", 0.4804, 0, 0.6088]], "relaxed_in": "r²SCAN", "starting_structure": "a calculated one from the Alexandria database"}, "ground_state": {"method": "r²SCAN", "program": "dft", "energy_above_hull_meV_per_atom": 61}, "notes_on_the_results": {"notes": ["By their coarse meshes of k-points, the list's energies can be several meV off.", "Another structure of this formula, one from Alexandria in space group Cmmm, lies 37 meV per atom below the crystal.", "The magnetic order is undecided, since the lowest states are too close to rank with confidence. One of them has a net moment of 0.9 μB per formula unit, and the values are for another. Spins are parallel out to 7.65 Å, and opposed in all of the La2–La2 pairs at 8.53 Å and in none at 8.60 Å. The spins form (001) layers 1.9 to 7.9 Å apart, two up and two down.", "This is the lowest state found from 14 collinear starts. The list's distances and energies, per magnetic atom, are from rougher runs with fewer k-points, on the structure relaxed from parallel spins. With the full k-points, and relaxed only where that promised a gain, this state lies 3.5 meV per magnetic atom below parallel spins. Relaxing this order promised next to no gain, so its structure is the one to which the parallel start relaxed. The list leaves out further states, from +19.5 up. The atoms that count as magnetic here are half of the La."]}}